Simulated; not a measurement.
{"formula": "Y4Mg3Au", "space_group": "P4/mmm", "property": "magnetic moments under pressure", "method": {"name": "r²SCAN, from cells of slightly less and more volume with the shape and atoms relaxed, at 0 K", "program": "dft", "known_error": "In our tests of r²SCAN on three strongly magnetic metals, the net moment's fall with pressure was within 12% of the measured one in two of them, but three times too small in YFe₂, and in 29 crystals whose d ln m/d ln V was 1 or more, another meta-GGA found no magnetic order in half, and typically differed by a factor of two in the rest."}, "notes": ["The values leave out spin–orbit coupling."], "caution": "The crystal's structure or ground state is in some doubt; see the notes after the results.", "structure": {"cell": {"a": 3.713, "c": 15.29}, "sites": [["Y", "2g", 0, 0, 0.1307], ["Y", "2g", 0, 0, 0.3894], ["Mg", "1c", 0.5, 0.5, 0], ["Mg", "2h", 0.5, 0.5, 0.2566], ["Au", "1d", 0.5, 0.5, 0.5]], "relaxed_in": "r²SCAN", "starting_structure": "a calculated one from the Alexandria database"}, "values": {"log_moment_slope_with_log_volume": 1.06, "hydrostatic_bulk_modulus_GPa": 51.2}, "ground_state": {"method": "r²SCAN", "program": "dft", "energy_above_hull_meV_per_atom": 27, "magnetic_order": "ferromagnetic", "kind_of_order_is_decided_in_this_method": false}, "notes_on_the_results": {"notes": ["With 2% less and more volume (steps of 0.02 in ln V), and the shape and atoms relaxed, in the same magnetic order, the pressure changes by +1.06 and −0.99 GPa, which is a bulk modulus of 51.2 GPa. Each 1% of volume changes a by 0.26% and c by 0.48%.", "The integral of the spin density's size, which is 0.10 μB per atom, changes by −2.17% when squeezed and by +2.06% when stretched, so d ln m/d ln V is 1.06. The net moment changes by −0.004 and +0.006 μB per formula unit.", "The remaining notes are on the crystal's structure and ground state.", "The magnetic order is undecided, since a rougher run with opposed spins, which are slight within the atomic spheres, ended near or below parallel spins and wasn't followed up. DFT often gives a metal weak moments that the real one lacks, so this one's may not be real."]}, "run_times": {"this_property": ["r²SCAN relaxation in a fixed cell, 5 runs (8 atoms, 400 k-points, spin-polarised): from 21 s (2 steps) to 51 s (4 steps) on 16 vCPUs (Intel Xeon), summing to 2.5 min."]}}